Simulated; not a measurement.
{"formula": "Cu3Zn", "space_group": "Pmmn", "property": "Bader charges", "method": {"name": "r²SCAN, with Bader's analysis of the density", "program": "our DFT code", "known_error": "In our tests on over 100 crystals, our DFT code's and VASP's mean charges of an element differed by 0.01 e in the median, and by about 0.3 e at most, in perchlorates, where our DFT code's match a calculation with all the electrons."}, "notes": ["A Bader charge is not an oxidation state: in a salt it's usually smaller, and in an alloy it also counts how the atoms share the space.", "Our own script averages the atoms' charges, and gives any maximum of the density on a bond between two like atoms of a non-metal or metalloid to those atoms.", "Electrons between the atoms, as in an electride, count as an atom's unless the density has a maximum there."], "values": {"mean_charges_e": {"Cu": -0.08, "Zn": 0.23}, "mean_basin_volumes_Å3": {"Cu": 12.0, "Zn": 11.7}}, "structure": {"origin_choice": 2, "cell": {"a": 4.191, "b": 5.126, "c": 4.427}, "sites": [["Cu", "2a", 0.25, 0.25, 0.1712], ["Cu", "4e", 0.25, 0, 0.6666], ["Zn", "2b", 0.25, 0.75, 0.1672]], "relaxed_in": "r²SCAN", "starting_structure": "a calculated one from the Alexandria database"}, "ground_state": {"method": "r²SCAN", "program": "our DFT code", "energy_above_hull_meV_per_atom": 0, "magnetic_order": "none"}, "run_times": {"this_property": ["Our DFT code, r²SCAN single point with Bader charges (8 atoms, 896 k-points): 50 s on 4 vCPUs (Intel Xeon)."]}}